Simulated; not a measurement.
{"what": "Modifying a surface, as before an etch: added F, on bare Al(111)", "coverage": "24 F atoms in the cell, which is 29.0 per nm², or 2 for each (1×1) cell of the unreconstructed face", "series": "The coverage changes, through 1, 3, 4, 6, 9, 12, 18 and 24 in the cell.", "method": "Plane-wave PAW DFT in our DFT code, with a smooth cutoff centred on 570 eV, a shifted 4×4 mesh, a dipole correction, and Gaussian smearing of 0.2 eV, extrapolated to zero. Slabs and gases were relaxed in r²SCAN+rVV10. RPBE and rev-vdW-DF2 are single points on the r²SCAN+rVV10 structures and lattice, and of those only rev-vdW-DF2 has dispersion. The cell keeps the untreated lattice, so a modified layer can be strained. Energies have no zero-point, thermal or spin–orbit terms, and none is a barrier. Each slab's energy had a search for lower electronic states, spin-polarised ones included. Each gas is the lowest of a few shapes, in each functional's own lowest spin, which needn't be the measured ground state.", "starting_surface": "Al₆₀, over 82.7 Å². The slab was cut from the bulk crystal, with 5 atomic layers. The lowest 2 are held at the bulk's places.", "search": "Basin hopping with short anneals, on the learned potentials PET-MAD-XS and PET-MAD-S (1.6), which have no spin, tried 23,755 structures, with the added atoms on the surface, in its bonds and beneath it. From the lowest, 400 more were tried on another learned potential. The lowest structures with other added elements were also tried here, first on a learned potential. The surface's own atoms could move, but none was added or lost. A structure didn't count if a molecule had come off, if two like added atoms had bonded, if one lay among the held atoms, or if it stood over 6 Å above the starting top. DFT calculated 20 of them and relaxed 10, with PET-MAD-S choosing the optimiser's steps. DFT ranked them without spin, apart from the few that had a search for lower states. The lowest in this cell needn't be the real surface's form, nor one that it can reach.", "known_errors": "This kind's check against measurements passed for structures, and missed for energies and levels. In r²SCAN+rVV10, 25 bond lengths of adatoms on metals, Si and Ge were off by a mean 1.3% (0.03 Å), and the commonest site was right in all 30 layers, though for I on Ni(100) the lowest structure was a rebuilt one, and not the measured overlayer. It overbound H, O, Cl and I on metals by a mean 12% of the bond to the free atom (0.41 eV in 14 cases, against a mark of 8%), and by 28% in the four with a halogen. On those 14, rev-vdW-DF2 erred by 12% and RPBE by 5%. They take the lowest calculated coverage, which can be below the measured one. In r²SCAN+rVV10, eight changes of a work function, ionisation energy or electron affinity were off by a mean 38% (0.51 eV, against a mark of 25%), and 11 of 12 measured signs were right. The largest error was 87% (2.6 eV), for O on diamond, where the search found a rebuilt layer that the real surface needn't have. Against nine measured enthalpies of reactions among main-group gases, the bare electronic energies were off by a mean 2% (0.16 eV) in r²SCAN+rVV10, 8% in RPBE, 5% in rev-vdW-DF2 and 2% in HSE06. Against four of tungsten's fluorides, which also lack spin–orbit coupling, r²SCAN+rVV10 overbound by a mean 7% (0.9 eV). Removal energies haven't been checked against measurements, and aren't etch rates. They can jump by several eV between coverages, with how well the hole heals. Of about 1,600 whose remaining atoms another calculation also reached, a fifth were over 10% lower with the rest in its lowest known form. RPBE's removal energies can be far below the others'. In one test each on Si, TiN and HfO₂, relaxing the slabs in RPBE at its own volume raised them by 1, 5 and 19% (up to 0.65 eV), which closed under a fifth of that difference. A second search, twice as hard and from another seed, ended over 0.05 eV a cell above or below the first in 3 of 78 plain overlayers, and in 33 of 76 rebuilt layers. Those 33 differed by a median 3% of the mean reaction energy (0.04 eV), and four by over 10%. On the same structures and one k-point, VASP differed from our DFT code by a mean 0.7% in both 173 reaction energies (0.01 eV) and 100 removal energies (0.03 eV). Lower structures can still have been missed. A rebuilt layer's shift of levels depends on the structure that its search ended in, which all the methods share. In 76 such layers a second search moved it by a mean 22% (0.24 eV) in r²SCAN+rVV10, and by up to 2 eV, with a change of sign. It moved 78 plain overlayers' shifts by a mean 4%, and seven of those by 0.05 to 0.5 eV.", "lowest_structure_in_r²SCAN+rVV10": "Back bonds broken in the cell: 46. Added atoms that lie beneath a neighbour: 12. Atoms other than H, N, O, S and halogens that lie over 1.2 Å from the starting places that they best match: 8 Al (up to 4.5 Å; 8 lifted by over 1.5 Å, and at most 4.0). With so many moved, another matching of the atoms could give far fewer broken and new bonds. New bonds among the surface's own atoms: 2 Al–Al. Part or all of the modified layer has lifted off, as a free sheet or ribbon of Al₈F₂₄ a cell, with no bond to the slab and 3.4 Å from its nearest atom, so all the values are for that, over the surface beneath.", "reaction_energies_eV (negative is downhill)": [{"reaction": "1/2 F₂(g) → F(surface)", "mean_from_the_starting_surface": {"r²SCAN+rVV10": -4.96, "RPBE": -4.34, "rev-vdW-DF2": -4.68}, "methods_on_its_sign": "they agree", "mean_from_18_to_24_in_the_cell": {"r²SCAN+rVV10": -5.35, "RPBE": -4.82, "rev-vdW-DF2": -5.03}}, {"reaction": "F(g) → F(surface)", "mean_from_the_starting_surface": {"r²SCAN+rVV10": -5.82, "RPBE": -5.32, "rev-vdW-DF2": -5.86}, "methods_on_its_sign": "they agree"}, {"reaction": "HF(g) → F(surface) + 1/2 H₂(g)", "mean_from_the_starting_surface": {"r²SCAN+rVV10": -2.14, "RPBE": -1.65, "rev-vdW-DF2": -1.97}, "methods_on_its_sign": "they agree"}], "taking_off_an_atom": {"about": "The energy to take one atom of the surface into the gas, alone or with ligands from within 5 Å. PET-MAD-S ranked up to 12 unlike atoms that have enough within that reach, mostly with only their own and the nearest others, and DFT relaxed what the easiest of those left behind. That had no further search, so each value is an upper bound on its reaction's energy in this cell. A lone atom was taken from a modified site. Bonds and moves are net changes, since a like atom can drop into the hole. Only these products were tried.", "from_this_surface": [{"leaves_as": "Al(g)", "its_unpaired_electrons_in_r²SCAN+rVV10": 1, "energy_eV": {"r²SCAN+rVV10": 6.35, "RPBE": 6.23, "rev-vdW-DF2": 5.74}, "methods_on_the_sign": "they agree", "bonds_cut": {"Al–F": 6, "Al–Al": 3}, "net_bonds_gained_by_the_rest": {"Al–F": 2, "Al–Al": -1}, "atoms_tried": 1, "largest_move_of_the_rest_Å": 2.27}, {"leaves_as": "AlF(g)", "its_unpaired_electrons_in_r²SCAN+rVV10": 0, "energy_eV": {"r²SCAN+rVV10": 5.05, "RPBE": 4.2, "rev-vdW-DF2": 4.17}, "methods_on_the_sign": "they agree", "bonds_cut": {"Al–F": 6, "Al–Al": 3}, "net_bonds_gained_by_the_rest": {"Al–F": 3, "Al–Al": -2}, "its_ligands": "It had 1 of its 1 ligand already.", "atoms_tried": 1, "largest_move_of_the_rest_Å": 1.89}, {"leaves_as": "AlF₃(g)", "its_unpaired_electrons_in_r²SCAN+rVV10": 0, "energy_eV": {"r²SCAN+rVV10": 5.89, "RPBE": 3.78, "rev-vdW-DF2": 4.97}, "methods_on_the_sign": "they agree", "bonds_cut": {"Al–F": 6, "Al–Al": 3}, "its_ligands": "It had 3 of its 3 ligands already.", "atoms_tried": 2, "largest_move_of_the_rest_Å": 1.53}], "from_the_starting_surface": [{"leaves_as": "Al(g)", "its_unpaired_electrons_in_r²SCAN+rVV10": 1, "energy_eV": {"r²SCAN+rVV10": 4.39, "RPBE": 3.73, "rev-vdW-DF2": 3.83}, "methods_on_the_sign": "they agree", "bonds_cut": {"Al–Al": 9}, "atoms_tried": 1, "largest_move_of_the_rest_Å": 0.04}]}, "the_modified_layer": {"about": "All in r²SCAN+rVV10, as means over each group. For the surface's own atoms, two numbers are the values before and after the modification. Bonds are judged by distance. A back bond joins two of the starting surface's atoms, other than H and terminal groups, and counts as broken once it's 25% longer or another atom has gone into it. ICOHP (more negative for a stronger covalent bond, and not a bond energy) and the bond order ICOBI come from our DFT code's own, still provisional projection, and compare only between bonds of the same elements. Bader's charges are left out where their basins are in doubt. Löwdin's depend on the projection, and show only trends.", "added_atoms": [{"atoms": "12 F, bonded to 2 Al, with at least one of those over 0.6 Å above it", "height_over_those_Å": -0.98, "Bader_charge_e": -0.89, "Löwdin_charge_e": -0.47, "F–Al": {"length_Å": 1.819, "ICOHP_eV": -5.08, "ICOBI": 0.37}}, {"atoms": "12 F, bonded to 2 Al", "height_over_those_Å": 0.98, "Bader_charge_e": -0.88, "Löwdin_charge_e": -0.47, "F–Al": {"length_Å": 1.819, "ICOHP_eV": -5.09, "ICOBI": 0.37}}], "lowest_and_highest_added_atom_over_the_starting_top_Å": [3.05, 5.02], "mean_distance_to_the_nearest_like_added_atom_Å": {"F": 2.3}, "the_surface's_atoms": [{"atoms": "8 lifted Al, bonded to 6 F of the added atoms", "rise_Å": 4.04, "Bader_charge_e": [0.01, 2.64], "change_of_Löwdin_charge_e": 1.5, "back_bonds_an_atom": {"before": 9.0, "kept": 2.5, "broken": 6.5, "new": {"Al": 0.5}}, "kept_back_bonds": {"to": "Al", "length_Å": [2.82, 2.82], "ICOHP_eV": [-2.21, -0.69], "ICOBI": [0.34, 0.023]}}], "broken_back_bonds_in_the_cell": 46}, "levels_eV": {"work_function_before_and_after": {"r²SCAN+rVV10": [4.19, 4.07], "RPBE": [4.02, 3.84], "rev-vdW-DF2": [4.24, 4.13]}, "its_change": {"r²SCAN+rVV10": -0.11, "RPBE": -0.18, "rev-vdW-DF2": -0.11}}, "other_structures": {"others_that_r²SCAN+rVV10_relaxed_to_within_0.01_to_0.2_eV_a_cell": 2}, "structure": {"about": "Relaxed in r²SCAN+rVV10, in Cartesian Å, and without its 36 deepest atoms.", "cell": [[9.77, 0.0, 0.0], [-4.885, 8.461, 0.0], [0.0, 0.0, 29.0]], "added": ["F -2.56 5.37 16.32", "F -0.12 1.14 16.32", "F 7.20 2.18 16.31", "F 4.76 6.41 16.31", "F -2.88 8.01 16.31", "F -0.43 3.78 16.31", "F 4.44 3.77 16.31", "F 2.00 8.00 16.31", "F -0.12 6.41 16.30", "F 2.32 2.18 16.30", "F 2.32 5.36 16.30", "F 4.76 1.13 16.30", "F 7.82 1.12 14.37", "F 5.38 5.35 14.37", "F -4.09 8.00 14.36", "F -1.65 3.77 14.36", "F 0.48 2.18 14.36", "F -1.96 6.41 14.36", "F 2.93 6.41 14.35", "F 5.37 2.18 14.35", "F 0.48 5.36 14.35", "F 2.92 1.13 14.35", "F 3.25 3.77 14.35", "F 0.80 8.00 14.35"], "others": ["Al -3.48 6.59 15.34", "Al -1.04 2.36 15.34", "Al 6.29 0.95 15.33", "Al 3.84 5.18 15.33", "Al -1.04 5.18 15.33", "Al 1.40 0.95 15.33", "Al 3.84 2.36 15.32", "Al 1.40 6.59 15.32", "Al 6.68 2.97 11.10", "Al 4.24 7.20 11.10", "Al 6.32 5.58 11.09", "Al 8.76 1.35 11.09", "Al 5.70 1.36 9.08", "Al 3.26 5.59 9.08", "Al 0.86 1.38 9.08", "Al -1.58 5.61 9.08", "Al 0.80 7.02 8.90", "Al 3.25 2.79 8.90", "Al -1.59 8.45 8.90", "Al 0.85 4.22 8.90", "Al 3.22 8.38 8.86", "Al 5.67 4.15 8.86", "Al -3.98 7.04 8.85", "Al -1.54 2.81 8.85"]}, "run_times": ["r²SCAN+rVV10 relaxation of the starting surface in our DFT code, with other functionals' single points (60 atoms): 284 s on 16 vCPUs (AMD EPYC).", "r²SCAN+rVV10 relaxations of a gas in our DFT code, with other functionals' single points, 7 runs (1 to 4 atoms): 29 to 1,851 s each on 8 vCPUs (AMD EPYC, Intel Xeon).", "relaxations with the treatment undone, on the learned potential PET-MAD-S (1.6): 25 s on 32 vCPUs (Intel Xeon).", "r²SCAN+rVV10 relaxations of the surfaces that products leave behind, in our DFT code, with other functionals' single points, 2 runs (59 to 82 atoms): 225 to 992 s each on 32 vCPUs (AMD EPYC, Intel Xeon).", "basin hopping on the learned potentials PET-MAD-XS and PET-MAD-S (1.6), 2 runs (84 atoms): 2,092 to 2,128 s each on 16 vCPUs (AMD EPYC).", "random changes to structures, with no calculation, 2 runs: 5 s each on 4 vCPUs (AMD EPYC).", "relaxations with a learned potential, and not DFT, 3 runs (84 atoms): 2 to 34 s each on one shared H100.", "r²SCAN+rVV10 relaxations of a coverage's candidates in our DFT code, with other functionals' single points (84 atoms): 1,871 s on 32 vCPUs (Intel Xeon)."]}